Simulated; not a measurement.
{"formula": "Cr2Ni9Ir", "space_group": "P-1", "property": "Mössbauer parameters", "of": {"nucleus": "193Ir"}, "method": {"name": "r²SCAN", "program": "dft", "known_error": "These runs use the DFT code's usual PAW data, as the ground state did."}, "notes": ["The hyperfine field rests on the calculated magnetic order, leaves out its orbital and dipolar parts, which can be as large, and isn't given as a value. It has hardly been tested at this nucleus, and may be several times off.", "Spin–orbit coupling is left out, which can move the gradients at and beside Ir. In our tests it moved some heavy elements' by next to nothing, and Bi's in Bi₂Se₃ by over half.", "The gradients are those of the magnetic state, whose order, uneven filling of the orbitals or slight distortion can give a site a gradient or an asymmetry that the structure's symmetry forbids.", "A range runs over a site's atoms, which the magnetic state makes differ.", "The remaining notes are on the crystal's structure and ground state.", "r²SCAN puts the magnetic metals Cr, Fe and Co too low in energy beside many of their compounds, so one that has been made can seem unstable, most of all where that element is among its competing phases.", "r²SCAN can give a metal moments that are too large, or that the real one lacks, and can choose the wrong order."], "structure": {"cell": {"a": 4.355, "b": 5.621, "c": 6.151, "alpha": 111.25, "beta": 90.02, "gamma": 104.98}, "sites": [["Cr", "2i", 0.4158, 0.7474, 0.9191], ["Ni", "1a", 0, 0, 0], ["Ni", "2i", 0.0821, 0.7524, 0.5851], ["Ni", "2i", 0.1649, 0.5032, 0.166], ["Ni", "2i", 0.2452, 0.2407, 0.7515], ["Ni", "2i", 0.3285, 0.9965, 0.3377], ["Ir", "1h", 0.5, 0.5, 0.5]], "relaxed_in": "r²SCAN", "starting_structure": "a calculated one from the Alexandria database"}, "values": {"sites": {"Ir": {"isomer_shift_mm_per_s": {"from": 1.29, "to": 1.31}, "quadrupole_splitting_mm_per_s": {"from": 0.99, "to": 1.39}, "Vzz_1e21_V_per_m2": {"from": 6.03, "to": 8.68}, "asymmetry": {"from": 0.49, "to": 0.63}, "Vzz_axis": "towards a neighbouring Cr", "contact_hyperfine_field_T": null}}}, "ground_state": {"method": "r²SCAN", "program": "dft", "energy_above_hull_meV_per_atom": 63, "magnetic_order": "ferrimagnetic"}, "notes_on_the_results": {"notes": ["The parameters are for atoms at rest. Velocities are for the γ ray of 73 keV. The splitting has the sign of eQVzz, for the ground level's tabulated quadrupole moment Q of +751 mb (Stone, IAEA, INDC(NDS)-0833, 2021).", "At Ir the calculation gives a contact hyperfine field of −66.8 to −7.6 T, counted as positive along the crystal's net spin moment.", "By Löwdin's projections in the DFT code, Ir's d orbitals hold 8.07 electrons, and dxy + dx²−y² − (dxz + dyz)/2 − dz² is +0.01, with z along the axis of Vzz. These counts move charge from anions to cations, so they compare only between sites with like neighbours, and to about 0.03 electron. A positive imbalance makes Vzz more positive, but uneven p orbitals, which aren't counted, often outweigh it.", "The isomer shift is against Ir metal, from the density at the nucleus by a straight line that is fitted to the measured shifts of 7 sites. So few sites make the known error itself unsure, and five of them are complex ions, which we calculated in salts of our own choice."]}, "run_times": {"this_property": ["r²SCAN single point with electric field gradients (24 atoms, 770 k-points, spin-polarised): 7.4 min on 60 vCPUs (Intel Xeon).", "r²SCAN single point with electric field gradients on a coarser k-mesh as a check (24 atoms, 336 k-points, spin-polarised): 8.0 min on 16 vCPUs (Intel Xeon).", "r²SCAN single point (24 atoms, 336 k-points, spin-polarised): 5.6 min on 16 vCPUs (AMD EPYC).", "Together these used 11 vCPU-hours."]}}